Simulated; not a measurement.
{"material": "amorphous HfAl₂O₅", "defect": "interstitial Cu", "method": "These results are calculated by density functional theory, in the hybrid HSE06 unless a key names another functional. The film is modelled by 6 periodic cells, with no surface, which were chosen from 8 for a low energy and a wide gap. First the learned potential PET-MAD-S 1.6 quenched them from the melt at about 70 K/ps, with springs to keep hot anions from pairing. r²SCAN then aged each by keeping whichever of over 100 local disturbances lowered it, and r²SCAN+rVV10 relaxed it to zero stress. Plain r²SCAN then relaxed its atoms once more. Each site is a random hollow of a cell. The film only relaxes about the defect, and isn't melted or annealed with it, so an impurity that was there during growth may be bonded otherwise. The search can move the defect by a bond or more, and to another place at each charge. Our plane-wave PAW DFT code relaxed each charge at fixed volume and spin, first in r²SCAN (500 eV) from distorted starts and from the neighbouring charges' structures, and then in HSE06 (450 eV) from the best of those, at the k-point (¼, ¼, ¼), with Γ too for the band edges. Spin–orbit coupling and zero-point motion are left out. Charged cells have Kumagai and Oba's correction, and vertical levels that of Gake et al., both in our own code, with the film's dielectric constants from perturbation theory in r²SCAN, at Γ in one to three of its cells.", "known_error": "In our tests, mostly on vacancies, H and main-group guests in oxides and nitrides, a site's thermodynamic level in HSE06 moved by 0.05 eV in VASP at the same structures (root mean square), by 0.2 in a cell four times as large, and by 0.2 with 60% more starts, which moved a mean of six sites by 0.1. Most hardly moved, and a few by 1 eV or more. Those starts moved HSE06's vertical levels by 0.4 eV, and formation energies in both HSE06 and r²SCAN by 0.2, apart from two sites in Si₃N₄. Where we compared them, HSE06's gaps of such cells lay from about 1.5 eV under measured ones (SiO₂ and AlN) to about 1 over (Nb₂O₅), so whether a level near an edge is in a real film's gap isn't settled.", "check_against_measurements": "In HSE06, eleven vertical levels in amorphous oxides were 0.9 eV from measured absorption, photoemission and detrapping energies (root mean square), which misses our bar of 0.6, though an absorption also has the attraction that these leave out. The error in a change was 1.2 eV, against 2.1 for predicting none. HSE06's thermodynamic levels in two silicate glasses failed against redox potentials in melts: under 80% of pairs were in order, and changes were worse than predicting none. A melt compensates each charge and these cells don't, and the errors follow the defect's charge, by about 1 eV for each unit.", "definitions": "A level is the Fermi level at which two relaxed charges are equal in energy, whatever barrier lies between them. A vertical level keeps the atoms of its first charge, and has no attraction between electron and hole. Each method's edges are its own highest filled and lowest empty levels of the same cell with nothing added. They can be tail states, and they and the film's own traps can lie on the miscoordinated atoms that a fast quench leaves. U is the level at which a charge gains an electron less that at which it loses one. It is given only at sites where every carrier is on or beside the defect, and the spin on the Cu changes in both steps with no bond between anions made or broken, so its mean needn't be the difference of the mean levels. A carrier counts as spread if under about half of it lies in a sphere of 15 atoms' volume. So small a cell can't hold a shallow, hydrogen-like state. A state with no unpaired electron is spin-restricted. Each method has its own state of each charge, which is the lowest that it found, except that one with a spread carrier has to be 0.7 eV lower to count, and one with a carrier trapped elsewhere 0.5 eV. Charges that weren't tried can be lower, as the film itself can trap further carriers. A bond is any contact within 0.45 Å of the covalent radii's sum that no third atom bridges at over 80°. Formation energies have the Fermi level at the method's own valence edge, and exchange atoms with fcc Cu. They leave out what the glass itself gained, where undoing the defect shows a gain. If the Cu held all the change, its formal valence would be the charge. An atom's spin or share is that in its Voronoi cell.", "charges_tried": ["+3", "+2", "+1", "0", "−1"], "site": "1 of 6", "place_angstrom": [3.08, 8.01, 1.99], "the_host_cells_atoms_by_number_of_bonds_in_r2scan": {"Al": {"4": 7, "5": 19, "6": 2}, "Hf": {"5": 1, "6": 4, "7": 8, "8": 1}, "O": {"2": 2, "3": 48, "4": 20}}, "structure_before_relaxing_made_from_the_r2scan_host": {"lattice_angstrom": [[10.701, 0.429, -0.087], [0.432, 10.55, 0.058], [-0.091, 0.06, 11.03]], "positions_angstrom": {"Al1": [8.18, 1.33, 3.96], "Al2": [1.84, 8.14, 5.42], "Al3": [6.03, 7.65, 1.26], "Al4": [7.5, 6.1, 3.25], "Al5": [4.05, 1.26, 1.24], "Al6": [1.04, 1.0, 4.58], "Al7": [5.02, 3.07, 10.17], "Al8": [5.67, 1.06, 7.17], "Al9": [3.54, 5.79, 11.49], "Al10": [9.41, 4.62, 0.32], "Al11": [4.93, 4.91, 3.36], "Al12": [7.87, 7.43, 9.69], "Al13": [9.04, 1.75, 6.68], "Al14": [6.92, 3.25, 7.72], "Al15": [5.75, 8.58, 8.24], "Al16": [3.57, 0.97, 8.9], "Al17": [7.53, 7.32, 6.59], "Al18": [1.52, 2.68, 6.97], "Al19": [4.56, 9.72, 5.93], "Al20": [3.55, 9.8, 3.42], "Al21": [8.38, 9.15, 2.15], "Al22": [6.75, 5.09, 10.49], "Al23": [5.56, 7.41, 4.66], "Al24": [1.27, 4.99, 5.55], "Al25": [7.17, 3.0, 2.05], "Al26": [10.53, 2.21, 2.16], "Al27": [9.54, 9.46, 4.95], "Al28": [5.02, 1.67, 4.08], "Hf29": [1.59, 10.29, 7.63], "Hf30": [3.28, 8.94, -0.15], "Hf31": [6.68, 10.73, 10.71], "Hf32": [8.6, 4.65, 5.59], "Hf33": [10.26, 10.85, 10.45], "Hf34": [10.01, 4.77, 8.39], "Hf35": [0.98, 8.99, 2.26], "Hf36": [10.34, 6.63, 2.71], "Hf37": [1.98, 3.88, 2.41], "Hf38": [4.54, 4.37, 6.23], "Hf39": [2.85, 7.07, 8.22], "Hf40": [10.35, 7.93, 7.48], "Hf41": [1.39, 2.87, 10.62], "Hf42": [0.49, 6.99, 10.68], "O43": [7.77, 4.12, 0.75], "O44": [2.21, -0.12, 9.38], "O45": [5.91, 6.91, 2.87], "O46": [2.28, 8.47, 3.8], "O47": [3.92, 5.57, 7.66], "O48": [8.78, 2.19, 2.43], "O49": [4.36, 7.45, 0.81], "O50": [1.09, 3.23, 8.57], "O51": [11.25, 6.41, 8.71], "O52": [6.91, 9.18, 9.52], "O53": [6.84, 9.27, 1.28], "O54": [7.34, 1.5, 7.35], "O55": [7.25, 6.62, 4.98], "O56": [9.96, 6.26, 0.68], "O57": [0.4, 1.39, 6.24], "O58": [4.9, 4.82, 10.82], "O59": [1.22, 8.4, 8.51], "O60": [2.63, 2.28, 1.32], "O61": [0.47, 9.01, 6.15], "O62": [5.11, 2.75, 7.21], "O63": [5.61, 2.14, 0.77], "O64": [2.95, 10.68, 4.95], "O65": [8.56, 2.8, 5.08], "O66": [6.7, 4.52, 6.45], "O67": [4.15, 0.7, 2.89], "O68": [4.6, 5.9, 4.83], "O69": [1.1, 2.42, 3.57], "O70": [1.18, 7.02, 1.69], "O71": [2.02, 4.62, 0.33], "O72": [8.42, 10.05, 3.61], "O73": [3.07, 8.68, 6.64], "O74": [6.48, 3.74, 9.33], "O75": [4.26, 8.16, 9.1], "O76": [5.04, 10.22, 7.71], "O77": [9.79, 9.53, 1.17], "O78": [8.03, 0.95, 10.65], "O79": [5.19, 0.65, 5.5], "O80": [3.66, 5.06, 2.17], "O81": [6.91, 6.78, 0.01], "O82": [4.58, 10.53, 11.15], "O83": [8.78, 3.42, 7.53], "O84": [1.17, 5.21, 3.82], "O85": [10.11, 3.74, 10.13], "O86": [3.32, 2.5, 9.88], "O87": [9.06, 6.25, 7.04], "O88": [5.36, 1.34, 9.22], "O89": [10.69, 4.52, 6.23], "O90": [0.11, 0.19, 3.27], "O91": [10.96, 1.52, 0.46], "O92": [6.58, 1.87, 3.36], "O93": [1.4, 6.61, 6.29], "O94": [8.47, 5.59, 9.7], "O95": [8.94, 0.54, 5.42], "O96": [8.76, 8.59, 6.32], "O97": [2.52, 6.86, 10.29], "O98": [2.85, 9.69, 1.76], "O99": [2.57, 1.3, 7.43], "O100": [10.47, 8.35, 3.78], "O101": [6.9, 7.16, 8.23], "O102": [4.43, 3.36, 4.22], "O103": [6.62, 4.52, 2.99], "O104": [9.51, 8.24, 9.44], "O105": [2.5, 3.84, 6.05], "O106": [8.4, 7.4, 2.43], "O107": [5.84, 8.25, 6.37], "O108": [10.1, 0.73, 8.36], "O109": [1.08, 8.97, 11.05], "O110": [10.76, 3.94, 1.51], "O111": [9.09, 5.32, 3.73], "O112": [4.79, 8.92, 4.29], "Cu113": [3.08, 8.01, 1.99]}}, "gap_in_hse06_ev": 5.98, "gap_in_r2scan_ev": 4.72, "levels": [{"charges": "+3/+2", "above_valence_edge_in_hse06_ev": 0.8, "below_conduction_edge_in_hse06_ev": 5.18, "above_valence_edge_in_r2scan_ev": -0.32, "notes_on_hse06": ["Here a carrier lies mainly on the film's atoms beyond the defect's first neighbours at charge +3, in a trap that the film has anyway or that the defect made."]}, {"charges": "+2/+1", "above_valence_edge_in_hse06_ev": 2.6, "below_conduction_edge_in_hse06_ev": 3.38, "above_valence_edge_in_r2scan_ev": 1.73}, {"charges": "+1/0", "above_valence_edge_in_hse06_ev": 5.03, "below_conduction_edge_in_hse06_ev": 0.95, "above_valence_edge_in_r2scan_ev": 4.14, "notes_on_hse06": ["Here a carrier lies mainly on the film's atoms beyond the defect's first neighbours at charge 0, in a trap that the film has anyway or that the defect made."]}, {"charges": "0/−1", "above_valence_edge_in_hse06_ev": 4.82, "below_conduction_edge_in_hse06_ev": 1.16, "above_valence_edge_in_r2scan_ev": 3.81, "notes_on_hse06": ["Here a carrier lies mainly on the film's atoms beyond the defect's first neighbours at charge 0, in a trap that the film has anyway or that the defect made."]}, {"charges": "+1/−1", "above_valence_edge_in_hse06_ev": 4.93, "below_conduction_edge_in_hse06_ev": 1.05, "above_valence_edge_in_r2scan_ev": 3.97}], "vertical_levels": [{"from_charge": "+2", "to_charge": "+1", "above_valence_edge_in_hse06_ev": 3.83, "below_conduction_edge_in_hse06_ev": 2.15}, {"from_charge": "+1", "to_charge": "+2", "above_valence_edge_in_hse06_ev": 1.45, "below_conduction_edge_in_hse06_ev": 4.53}, {"from_charge": "−1", "to_charge": "0", "above_valence_edge_in_hse06_ev": 2.15, "below_conduction_edge_in_hse06_ev": 3.83}], "states_in_hse06": [{"charge": "+3", "unpaired_electrons": 2, "carriers": "some trapped elsewhere in the film", "lowest_of_the_charges_tried_at_fermi_levels": "below 0.80 eV", "formation_energy_in_r2scan_ev": -2.49, "correction_included_in_hse06_ev": 1.62, "bonds_of_the_added_Cu": "O at 1.80, O at 1.89, O at 2.03, O at 2.35 Å", "atoms_with_most_spin": [{"atom": "O65", "spin": 0.81, "from_the_added_atom_angstrom": 6.4, "bonds": "Al at 1.90, Hf at 2.12 Å"}, {"atom": "Cu113", "spin": 0.76}, {"atom": "O95", "spin": 0.12, "from_the_added_atom_angstrom": 6.5, "bonds": "Al at 1.80, Al at 1.82, Al at 1.86 Å"}], "other_minima": [{"uncorrected_energy_over_this_in_hse06_ev": 0.8, "unpaired_electrons": 0, "carriers": "on or beside the defect"}], "unpaired_electrons_tried_in_either_method": [0, 2], "starts": {"HSE06": 2, "r²SCAN": 26}, "largest_force_ev_per_angstrom": 0.04, "relaxed_positions_of_atoms_that_moved_over_0.15_angstrom": {"Al1": [8.14, 1.32, 3.78], "Al2": [1.89, 8.42, 5.4], "Al6": [0.73, 0.99, 4.65], "Al10": [9.18, 4.78, 0.17], "Al13": [9.1, 1.5, 7.01], "Al19": [4.74, 9.6, 6.03], "Al22": [6.62, 5.13, 10.42], "Al24": [1.34, 5.09, 5.66], "Al25": [6.99, 2.98, 1.92], "Al26": [10.22, 2.0, 1.74], "Hf33": [10.16, 10.52, 10.31], "Hf37": [2.01, 3.52, 2.81], "Hf42": [0.6, 6.76, 10.7], "O43": [7.65, 4.16, 0.67], "O46": [2.36, 8.19, 3.74], "O47": [4.18, 5.78, 7.57], "O48": [8.53, 2.05, 2.11], "O50": [1.0, 3.07, 8.59], "O56": [10.05, 6.13, 0.82], "O57": [0.32, 1.34, 6.4], "O64": [2.41, 10.29, 4.86], "O65": [9.01, 2.84, 4.53], "O66": [6.78, 4.38, 6.29], "O68": [4.5, 5.93, 4.69], "O69": [1.59, 2.43, 4.3], "O71": [1.93, 4.75, 0.16], "O76": [5.17, 10.15, 7.74], "O78": [8.04, 0.82, 10.56], "O83": [8.82, 3.33, 7.39], "O85": [10.12, 3.85, 10.25], "O90": [-0.01, 0.39, 3.12], "O91": [10.87, 1.32, 0.23], "O93": [1.44, 6.76, 6.29], "O95": [8.88, 0.76, 5.38], "O105": [2.57, 4.01, 6.3], "O108": [9.99, 0.54, 8.29], "O109": [1.09, 8.81, 11.09], "O110": [11.01, 3.57, 1.74], "Cu113": [2.87, 6.64, 2.98]}}, {"charge": "+2", "unpaired_electrons": 1, "carriers": "on or beside the defect", "lowest_of_the_charges_tried_at_fermi_levels": "above 0.80 eV and below 2.60 eV", "formation_energy_in_r2scan_ev": -2.81, "correction_included_in_hse06_ev": 0.88, "bonds_of_the_added_Cu": "O at 1.80, O at 1.88, O at 2.02, O at 2.35 Å", "atoms_with_most_spin": [{"atom": "Cu113", "spin": 0.76}], "unpaired_electrons_tried_in_either_method": [1], "starts": {"HSE06": 2, "r²SCAN": 17}, "largest_force_ev_per_angstrom": 0.021, "relaxed_positions_of_atoms_that_moved_over_0.15_angstrom": {"Al2": [1.92, 8.41, 5.43], "Al6": [0.53, 0.88, 4.67], "Al10": [9.18, 4.79, 0.15], "Al19": [4.74, 9.59, 6.03], "Al24": [1.32, 5.09, 5.66], "Al25": [7.02, 2.99, 1.94], "Al26": [10.26, 2.02, 1.69], "Hf33": [10.15, 10.58, 10.25], "Hf37": [2.0, 3.46, 2.88], "Hf42": [0.61, 6.79, 10.69], "O46": [2.32, 8.18, 3.74], "O47": [4.12, 5.72, 7.66], "O48": [8.61, 2.15, 2.26], "O54": [7.37, 1.46, 7.19], "O56": [10.03, 6.16, 0.8], "O57": [0.33, 1.42, 6.46], "O64": [2.32, 10.26, 4.89], "O67": [4.0, 0.72, 2.97], "O69": [1.4, 2.35, 4.28], "O71": [1.94, 4.79, 0.11], "O76": [5.21, 10.16, 7.72], "O85": [10.15, 3.91, 10.24], "O90": [0.12, 0.37, 2.95], "O91": [10.86, 1.4, 0.14], "O93": [1.51, 6.73, 6.3], "O95": [9.43, 0.68, 5.06], "O102": [4.27, 3.34, 4.12], "O105": [2.57, 3.99, 6.23], "O108": [9.96, 0.56, 8.23], "O110": [11.04, 3.61, 1.7], "Cu113": [2.85, 6.64, 2.96]}}, {"charge": "+1", "unpaired_electrons": 0, "carriers": "on or beside the defect", "lowest_of_the_charges_tried_at_fermi_levels": "above 2.60 eV and below 4.93 eV", "formation_energy_in_r2scan_ev": -1.08, "correction_included_in_hse06_ev": 0.28, "bonds_of_the_added_Cu": "O at 1.88, O at 1.94, O at 2.24 Å", "unpaired_electrons_tried_in_either_method": [0, 2], "starts": {"HSE06": 1, "r²SCAN": 17}, "largest_force_ev_per_angstrom": 0.016, "relaxed_positions_of_atoms_that_moved_over_0.15_angstrom": {"Al2": [1.93, 8.39, 5.41], "Al6": [0.57, 0.9, 4.66], "Al10": [9.17, 4.76, 0.13], "Al19": [4.72, 9.6, 6.03], "Al22": [6.62, 5.14, 10.42], "Al25": [7.01, 3.0, 1.95], "Al26": [10.27, 2.02, 1.71], "Hf33": [10.16, 10.61, 10.24], "Hf37": [2.0, 3.52, 2.84], "Hf42": [0.57, 6.81, 10.71], "O43": [7.65, 4.14, 0.67], "O46": [2.27, 8.27, 3.71], "O47": [4.1, 5.68, 7.71], "O48": [8.62, 2.15, 2.26], "O54": [7.39, 1.44, 7.2], "O56": [9.99, 6.13, 0.78], "O57": [0.35, 1.45, 6.45], "O64": [2.37, 10.32, 4.97], "O67": [4.01, 0.7, 2.98], "O69": [1.42, 2.38, 4.24], "O71": [1.95, 4.78, 0.15], "O72": [8.31, 10.1, 3.72], "O76": [5.19, 10.17, 7.73], "O85": [10.14, 3.89, 10.21], "O90": [0.15, 0.38, 2.96], "O91": [10.86, 1.42, 0.13], "O93": [1.5, 6.73, 6.28], "O95": [9.45, 0.69, 5.06], "O100": [10.41, 8.47, 3.69], "O102": [4.29, 3.34, 4.17], "O105": [2.56, 4.0, 6.22], "O108": [9.99, 0.57, 8.21], "O110": [11.04, 3.61, 1.67], "Cu113": [2.95, 6.7, 2.95]}}, {"charge": "0", "unpaired_electrons": 1, "carriers": "some trapped elsewhere in the film", "formation_energy_in_r2scan_ev": 3.05, "bonds_of_the_added_Cu": "O at 1.93, O at 2.00, O at 2.26 Å", "atoms_with_most_spin": [{"atom": "Hf37", "spin": 0.44, "from_the_added_atom_angstrom": 3.2, "bonds": "O at 2.06, O at 2.10, O at 2.13, O at 2.14, O at 2.18, O at 2.28 Å"}, {"atom": "Hf36", "spin": 0.24, "from_the_added_atom_angstrom": 3.4, "bonds": "O at 2.07, O at 2.08, O at 2.10, O at 2.11, O at 2.12, O at 2.13 Å"}], "other_minima": [{"uncorrected_energy_over_this_in_hse06_ev": 0.3, "unpaired_electrons": 1}], "unpaired_electrons_tried_in_either_method": [1], "starts": {"HSE06": 2, "r²SCAN": 19}, "largest_force_ev_per_angstrom": 0.022, "relaxed_positions_of_atoms_that_moved_over_0.15_angstrom": {"Hf37": [1.82, 3.96, 2.45], "O69": [0.95, 2.48, 3.58], "O84": [1.25, 5.31, 3.97], "O110": [10.75, 3.79, 1.35], "Cu113": [3.02, 6.84, 2.99]}}, {"charge": "−1", "unpaired_electrons": 0, "carriers": "on or beside the defect", "lowest_of_the_charges_tried_at_fermi_levels": "above 4.93 eV", "formation_energy_in_r2scan_ev": 6.86, "correction_included_in_hse06_ev": -0.08, "bonds_of_the_added_Cu": "O at 2.21, O at 2.35, Al at 2.47, Al at 2.52, Hf at 2.79 Å", "unpaired_electrons_tried_in_either_method": [0], "starts": {"HSE06": 1, "r²SCAN": 13}, "largest_force_ev_per_angstrom": 0.035, "relaxed_positions_of_atoms_that_moved_over_0.15_angstrom": {"Al5": [4.0, 1.56, 1.45], "Al6": [0.87, 0.98, 4.54], "Al11": [4.77, 4.53, 3.35], "Al19": [4.71, 9.59, 6.03], "Hf30": [3.3, 9.08, -0.08], "Hf31": [6.59, 10.77, 10.83], "Hf33": [10.16, 10.76, 10.36], "O45": [5.98, 7.07, 2.89], "O46": [2.34, 8.18, 3.76], "O60": [2.27, 1.96, 1.21], "O64": [2.65, 10.48, 4.91], "O71": [2.14, 4.51, 0.39], "O80": [4.0, 3.24, 2.31], "O82": [4.51, 10.68, 11.31], "O91": [10.74, 1.48, 0.35], "O102": [4.68, 3.26, 4.65], "Cu113": [3.07, 6.32, 2.82]}}]}